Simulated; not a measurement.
{"formula": "Li3YNp2Se6", "space_group": "C2/m", "property": "refractive index and optical absorption", "method": {"name": "r²SCAN by independent particles, moved to HSE06's gap, without excitons, local fields, phonons or spin–orbit coupling", "program": "dft", "known_error": "We have no test on magnets, and in our tests on 54 other crystals with direct gaps over 1.2 eV, it missed the refractive index measured below the gap by 3% on average."}, "notes": ["In a magnet one shift for all transitions is crude, and those within an ion's own shell, which colour many such crystals, are missing. With Np, spin–orbit coupling could lower the edge by anything from almost nothing to about 1.2 eV, and no value from this spectrum is corrected for that. If p, d or f levels of Np form a band edge, spin–orbit coupling mixes them, which can brighten a weak or forbidden transition, though not one that parity forbids, and can shrink the spread between polarisations. r²SCAN misplaces the f levels of Np, so the transitions from or to them are unreliable.", "Spin–orbit coupling, which is left out, splits a partly filled f shell, and may change the gap and this spectrum markedly.", "The onsets share the error of HSE06's gap. We have no test on such magnets, and in our tests on four magnetic dioxides of actinides HSE06 missed the measured gap by 0.3 eV on average.", "Coordinates of k are in the reciprocal axes of the conventional cell.", "The remaining notes are on the crystal's structure and ground state.", "A partly filled 5f shell has several states in r²SCAN, and a calculation can end in one that is up to 0.1 eV per atom above the lowest, with another gap and another ranking of the magnetic orders.", "The ground state's moments on neptunium are the spins alone, without the orbital moments that spin–orbit coupling brings. The real moments on neptunium, and their order, may be quite different, or they may vanish.", "r²SCAN puts the filled 5f levels of neptunium too high and the empty ones too low, so the real gap may be much wider than r²SCAN's.", "With spin–orbit coupling a gap in r²SCAN is usually too narrow, so it needn't be nearer the real one than the gap without.", "r²SCAN can choose the wrong magnetic order, or give one to a crystal that really has none."], "caution": "The crystal's structure or ground state is in some doubt; see the notes after the results.", "values": {"refractive_index_at_long_wavelengths": 2.61, "electronic_permittivity": 6.79, "refractive_index_at_589_nm": 3.07, "refractive_index_at_589_nm_by_polarisation": {"perpendicular to the ab plane": 2.56, "along a": 3.31, "along b": 3.32}, "birefringence_at_long_wavelengths": 0.342, "birefringence_at_589_nm": 0.759, "abbe_number": null, "onset_of_direct_absorption_at_1_per_μm_eV": 1.83, "onset_above_band_gap_eV": 0.6, "onset_of_direct_absorption_at_10_per_μm_eV": 2.13, "direct_absorption_at_589_nm_per_μm": 9.4, "efficiency_of_an_ideal_solar_cell_0.5_μm_thick_by_direct_absorption_percent": 15.8}, "structure": {"cell": {"a": 7.191, "b": 12.459, "c": 6.91, "beta": 110.24}, "sites": [["Li", "2a", 0, 0, 0], ["Li", "4g", 0, 0.3364, 0], ["Y", "2d", 0, 0.5, 0.5], ["Np", "4h", 0, 0.167, 0.5], ["Se", "4i", 0.2578, 0, 0.7536], ["Se", "8j", 0.2519, 0.1631, 0.2449]], "relaxed_in": "r²SCAN", "starting_structure": "a calculated one from the Alexandria database"}, "ground_state": {"method": "r²SCAN", "program": "dft", "energy_above_hull_meV_per_atom": 11, "magnetic_order": "ferromagnetic"}, "notes_on_the_results": {"notes": ["Every transition is moved up by 0.84 eV, which makes the least direct gap 1.83 eV, as in HSE06. The band gap in HSE06 is 1.23 eV, and without phonons nothing is absorbed between the two.", "The transition across r²SCAN's least direct gap, at the zone-boundary point k = (0, 1, 0), is weak: its Kane energy 2|p|²/m is 0.97 eV, as a mean over polarisations. That is summed over the 2 transitions within about 0.03 eV of the lowest. The first transition at that point whose mean Kane energy is 1 eV or more lies 2.00 eV higher.", "Some polarisation reaches 1 per μm at 1.83 eV, and at 2.21 eV all of them do, a spread of 0.39 eV. The first polarisation lies along b and the last perpendicular to the ab plane, 90° apart.", "Up to 9 eV, the mean ε₂, smoothed by 0.1 eV, has 5 peaks, of which the lowest in energy and the most prominent are 4.3 at 2.4 eV, 4.6 at 3.0 eV, 7.6 at 5.2 eV and 9.6 at 7.7 eV.", "Light of 589 nm lies above the direct gap, so the index there is the real part of a complex one, which we haven't tested and which can change fast with the wavelength. The mean index doesn't rise from 656 nm to 486, where it is 3.15 and 2.62, so it has no Abbe number.", "Sunlight (AM1.5G) offers 38.3 mA/cm² above the band gap of 1.23 eV, of which a film 500 nm thick on a mirror, with no reflection at its front, absorbs 18.7 by direct transitions. With only the radiative loss of a perfect absorber with that gap, a film's efficiency would be 15.8%. With so indirect a gap a real film also absorbs with a phonon's help, as silicon does, and could be far more efficient.", "The remaining notes are on the crystal's structure and ground state.", "The gap depends on the magnetic order: on the k-points of the final runs in r²SCAN, an order with opposed spins at +1.2 meV per Np has a gap about 0.4 eV wider than the given order's."]}, "run_times": {"this_property": ["HSE06 single point with band energies, 2 runs (12 atoms, 3×3×3 k-mesh, bands at 6 k-points, spin-polarised): 5.6 to 5.9 min each on 16 vCPUs (Intel Xeon).", "PBEsol+U single point, 3 runs (12 atoms, 12 k-points, spin-polarised): 8 to 81 s each on 4 vCPUs (AMD EPYC), summing to 2.0 min.", "PBEsol+U search for the lowest filling of the orbitals (12 atoms, 12 k-points, spin-polarised, light settings): 64 s on 4 vCPUs (AMD EPYC).", "r²SCAN single point with independent-particle optics, 2 runs (12 atoms, 180 k-points, spin-polarised): 2.2 min (1 k-point for the optics, 48 empty bands) and 16 min (83 empty bands, k·p interpolation between the k-points) on 16 vCPUs (Intel Xeon).", "Together these used 8.1 vCPU-hours."]}}